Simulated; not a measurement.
{"material": "amorphous SiO₂/largely crystalline HfO₂ with an oxide layer of 75% Dy and 25% Ta", "family": "dipole layers between amorphous silica and largely crystalline hafnia", "design": {"dopant": "Dy", "codopant": "Ta", "share": 25}, "added_cations_1e14_per_cm2": {"Dy": 5.44, "Ta": 1.81}, "method": "Learned potentials made this structure. NEP89 quenched the two films, and PET-MAD relaxed them, and then, with every mass set to 25 u, melted the middle of the stack at 5000 K, held it at 3200 K for 4.5 ps, cooled it to 1400 K in 9 ps and then to 100 K, and relaxed it. r²SCAN in our DFT code at 500 eV (PAW, Γ point, dipole correction) then relaxed it for up to 12 steps, towards 0.12 eV/Å. Atoms tagged 0 stayed where the potentials put them, and those tagged 2 moved as one body. The undoped stacks' and crystalline oxides' values were calculated beforehand in our DFT code, with the same PAW files. A threshold shift is the vacuum step of a blank, which is the same stack with a layer of HfO₂, less this stack's. The learned potential is poor for open 4f shells, so it melted Y in place of Dy, and only the DFT relaxation tells the two apart. There Dy is trivalent, with its 4f electrons held in the core, so their levels are left out of the gap.", "check_against_measurements": "This method missed its check: for six elements, differences between mean shifts were 0.32 V off, where 0.25 was allowed and predicting no change gives 0.44. That supports a large change's direction, and not its size. The other quantities are unchecked. Measured with Dy alone, in other stacks: about −0.25 V from a 1 nm cap, of which an unknown share reached the interface (Van Elshocht et al., Journal of Vacuum Science and Technology B 27, 209, 2009).", "limits": "There is no silicon channel, gate metal or fixed charge, and the layer was put at the interface by hand. The potentials have no explicit long-range electrostatics. PET-MAD's energies favour large dipoles more than r²SCAN's do, so it probably exaggerates differences between layers. The slab's free faces can set its gap. The melt's height is fixed by an assumed volume for each oxide, which the added thickness mostly repeats.", "note": "This is one small glass. Its step scatters from glass to glass by 0.6 to 1.2 V, depending on the layer, so only the mean of many is a prediction. A state's shares are as our DFT code divides it among the atoms, and another division would give other shares.", "caution": "Some of these results are doubtful; see the notes after them.", "zero_of_the_shifts": "The blank only adds HfO₂ to HfO₂, which should shift nothing, yet its vacuum step lies 0.26 ± 0.05 V from that of the stack with no layer, for an unknown cause. So the zero of these shifts is unsure by about that much, and those from the blank were mostly more negative than the measured ones.", "threshold_shift_of_all_cells_V": {"mean": -0.302, "standard_error": 0.072, "cells": 127, "mean_from_the_stack_with_no_layer": -0.039}, "r2SCAN": {"vacuum_step_hafnia_less_silica_eV": -0.193, "slab_gap_eV": 4.052, "highest_filled_state_shares": {"O": 0.95, "Si": 0.0, "Hf": 0.05, "Dy": 0.0, "Ta": 0.0}, "lowest_empty_state_shares": {"O": 0.63, "Si": 0.15, "Hf": 0.02, "Dy": 0.16, "Ta": 0.04}, "threshold_shift_V": -0.354, "largest_force_left_eV_per_angstrom": 0.101, "dopants": {"Dy": {"effective_coordination_number": 5.41, "oxygen_bond_angstrom": 2.299, "share_of_its_oxygens_on_Si": 0.67, "share_of_its_oxygens_on_Hf": 0.29}, "Ta": {"effective_coordination_number": 4.77, "oxygen_bond_angstrom": 1.926, "share_of_its_oxygens_on_Si": 0.27, "share_of_its_oxygens_on_Hf": 0.55}}, "Si_O_Si_bridges": 38, "oxygens_on_one_Si": 20, "O_O_bonds": 0}, "structure_from_the_learned_potentials": {"cell_angstrom": [10.5, 10.5, 29.0], "elements": "O O Si Si O O O O O Si O O O Si Si Si O O Si O Si O O Si O Si O Si O O O O O O O Si Si O Si O Si Si Si O O O Si Si O Si O O O O Si O O Si O O O O O O Si O O O O O Si O Hf O O O O Hf Hf Hf O O O O O Hf O Hf O Hf O O O O Hf Hf O O Hf O O O Hf Hf Hf O O O O Hf O O Hf O O Hf Hf O O O O O O O O Hf O Hf O O O O Hf O O O Hf Hf O Hf O O Hf O O O O O Dy Ta Dy O Dy O Dy Ta O O Dy O O O O O Dy O", "tags": "0101110001010011111010110011101101100000001000010100000110111011010100112212122211112121211122221212111212221122211211221221111211121221222112121111111111111111111111", "positions_angstrom": [[4.548, 9.423, 6.092], [9.917, 3.67, 9.027], [1.286, 8.733, 8.701], [1.528, 0.928, 9.687], [1.471, 10.343, 13.167], [1.035, 5.24, 18.125], [8.358, 1.677, 8.262], [8.595, 7.397, 7.555], [8.01, 4.345, 7.367], [4.654, 6.75, 10.03], [7.079, 8.586, 5.602], [0.862, 1.621, 10.978], [4.397, 6.359, 8.478], [4.321, 5.8, 6.982], [4.376, 8.523, 16.362], [9.707, 9.164, 16.227], [0.985, 6.273, 15.258], [8.762, 3.785, 11.319], [9.828, 4.583, 10.357], [0.946, 1.65, 8.244], [9.281, 7.307, 9.045], [2.76, 8.645, 8.013], [5.922, 1.318, 9.547], [4.661, 4.185, 11.507], [8.089, 6.135, 5.376], [7.242, 4.876, 6.022], [3.753, 7.075, 16.854], [4.33, 1.841, 9.547], [5.161, 9.316, 17.587], [6.336, 0.711, 5.12], [5.695, 7.999, 10.265], [9.555, 0.841, 12.631], [6.229, 2.314, 7.159], [7.076, 9.796, 11.935], [5.362, 5.555, 10.917], [0.662, 1.818, 6.633], [0.393, 9.435, 6.026], [3.767, 2.085, 8.094], [6.037, 2.273, 5.562], [2.039, 2.406, 6.057], [8.977, 3.139, 7.831], [6.831, 1.205, 8.16], [0.637, 1.16, 12.564], [0.237, 0.528, 5.727], [6.647, 10.227, 7.539], [4.456, 2.57, 5.421], [3.451, 2.866, 6.676], [7.36, 2.505, 15.316], [1.895, 8.942, 5.584], [2.128, 5.845, 11.513], [9.952, 2.892, 6.548], [6.951, 3.549, 5.05], [3.434, 4.455, 6.958], [9.718, 8.455, 5.433], [8.378, 7.651, 5.968], [4.29, 3.256, 10.262], [3.093, 6.785, 10.561], [3.227, 8.516, 6.439], [7.909, 2.868, 13.862], [0.838, 5.046, 10.864], [0.494, 9.979, 15.765], [3.613, 6.975, 6.112], [7.359, 7.299, 12.248], [3.152, 0.881, 10.068], [6.135, 9.835, 6.041], [9.039, 5.942, 9.883], [0.512, 7.299, 8.877], [8.406, 8.385, 9.964], [0.296, 9.447, 7.639], [5.799, 5.492, 6.416], [7.136, 8.412, 11.053], [1.234, 9.817, 9.879], [1.324, 0.124, 22.42], [5.159, 8.878, 21.941], [0.923, 1.933, 18.188], [10.456, 0.127, 23.893], [8.205, 9.804, 16.124], [9.162, 1.873, 23.521], [1.324, 7.124, 22.419], [9.162, 8.872, 23.523], [4.266, 5.362, 14.629], [5.924, 1.651, 17.964], [4.063, 7.442, 19.662], [6.318, 1.221, 15.415], [5.204, 7.126, 23.899], [5.632, 5.794, 15.942], [8.016, 0.123, 23.949], [5.315, 5.558, 19.699], [2.436, 1.874, 22.137], [10.402, 5.324, 19.818], [6.408, 7.153, 20.386], [3.164, 4.625, 12.099], [10.457, 7.126, 23.894], [8.016, 3.624, 23.948], [3.909, 8.872, 23.524], [6.573, 7.124, 22.425], [5.831, 3.516, 12.359], [10.409, 5.379, 21.936], [2.464, 0.264, 18.767], [7.684, 1.874, 22.137], [3.755, 2.355, 14.681], [9.396, 3.579, 18.969], [10.024, 3.251, 17.079], [1.324, 3.624, 22.42], [5.481, 8.887, 19.707], [8.016, 7.123, 23.95], [5.205, 0.125, 23.898], [7.685, 5.375, 22.136], [7.437, 6.242, 14.774], [5.18, 1.82, 19.884], [7.687, 8.873, 22.137], [5.205, 3.625, 23.899], [3.908, 5.373, 23.525], [9.183, 4.851, 16.355], [3.327, 2.277, 19.358], [3.909, 1.872, 23.526], [7.393, 0.252, 17.769], [7.487, 8.984, 18.817], [10.41, 8.878, 21.937], [5.158, 5.378, 21.942], [5.621, 7.95, 15.408], [10.456, 3.625, 23.892], [2.764, 3.624, 23.948], [8.984, 6.716, 19.71], [8.96, 0.645, 18.929], [10.29, 1.872, 19.873], [9.588, 5.318, 13.412], [6.574, 0.123, 22.426], [6.459, 0.235, 20.285], [6.009, 5.734, 17.888], [6.043, 3.652, 20.239], [2.764, 0.123, 23.948], [2.482, 7.002, 18.593], [10.409, 1.878, 21.935], [2.438, 8.874, 22.133], [1.13, 6.983, 20.182], [9.16, 5.373, 23.522], [6.573, 3.624, 22.425], [5.158, 1.879, 21.941], [2.42, 3.641, 18.219], [1.037, 0.259, 20.24], [2.763, 7.123, 23.947], [9.291, 8.566, 19.546], [2.436, 5.374, 22.135], [6.322, 3.672, 15.832], [2.162, 8.934, 18.173], [1.754, 6.719, 12.788], [9.514, 8.077, 14.925], [2.42, 4.388, 14.429], [4.745, 2.246, 16.258], [7.472, 5.063, 12.727], [1.054, 3.589, 20.323], [7.292, 8.49, 14.164], [4.024, 10.409, 19.877], [2.009, 1.012, 15.134], [9.631, 6.07, 15.035], [3.996, 3.839, 16.952], [3.349, 1.115, 16.976], [1.624, 8.339, 14.239], [9.919, 8.46, 17.668], [8.528, 2.078, 16.412], [1.357, 3.314, 16.172], [3.395, 5.111, 19.179], [3.308, 9.271, 15.352], [7.812, 1.717, 12.016], [1.159, 2.354, 13.553]]}, "structure_after_r2SCAN": {"cell_angstrom": [10.5, 10.5, 29.0], "elements": "O O Si Si O O O O O Si O O O Si Si Si O O Si O Si O O Si O Si O Si O O O O O O O Si Si O Si O Si Si Si O O O Si Si O Si O O O O Si O O Si O O O O O O Si O O O O O Si O Hf O O O O Hf Hf Hf O O O O O Hf O Hf O Hf O O O O Hf Hf O O Hf O O O Hf Hf Hf O O O O Hf O O Hf O O Hf Hf O O O O O O O O Hf O Hf O O O O Hf O O O Hf Hf O Hf O O Hf O O O O O Dy Ta Dy O Dy O Dy Ta O O Dy O O O O O Dy O", "tags": "0101110001010011111010110011101101100000001000010100000110111011010100112212122211112121211122221212111212221122211211221221111211121221222112121111111111111111111111", "positions_angstrom": [[4.548, 9.423, 6.092], [9.901, 3.698, 9.02], [1.286, 8.733, 8.701], [1.51, 0.942, 9.682], [1.283, 10.466, 13.039], [0.802, 5.422, 17.88], [8.358, 1.677, 8.262], [8.595, 7.397, 7.555], [8.01, 4.345, 7.367], [4.62, 6.806, 10.014], [7.079, 8.586, 5.602], [0.749, 1.675, 10.876], [4.397, 6.359, 8.478], [4.321, 5.8, 6.982], [4.238, 8.778, 16.122], [9.545, 9.396, 16.053], [0.833, 6.553, 15.206], [8.67, 3.859, 11.271], [9.775, 4.624, 10.341], [0.946, 1.65, 8.244], [9.273, 7.342, 9.041], [2.76, 8.645, 8.013], [5.911, 1.338, 9.54], [4.611, 4.238, 11.479], [8.089, 6.135, 5.376], [7.242, 4.876, 6.022], [3.602, 7.328, 16.585], [4.317, 1.874, 9.554], [5.028, 9.571, 17.336], [6.336, 0.711, 5.12], [5.656, 8.062, 10.172], [9.364, 0.941, 12.486], [6.229, 2.314, 7.159], [6.978, 9.871, 11.833], [5.316, 5.627, 10.928], [0.662, 1.818, 6.633], [0.393, 9.435, 6.026], [3.767, 2.085, 8.094], [6.037, 2.273, 5.562], [2.039, 2.406, 6.057], [8.977, 3.139, 7.831], [6.831, 1.205, 8.16], [0.44, 1.272, 12.449], [0.237, 0.528, 5.727], [6.647, 10.227, 7.539], [4.456, 2.57, 5.421], [3.451, 2.866, 6.676], [7.203, 2.733, 15.168], [1.895, 8.942, 5.584], [2.082, 5.89, 11.46], [9.952, 2.892, 6.548], [6.951, 3.549, 5.05], [3.434, 4.455, 6.958], [9.718, 8.455, 5.433], [8.378, 7.651, 5.968], [4.314, 3.322, 10.198], [3.05, 6.851, 10.525], [3.227, 8.516, 6.439], [7.882, 3.096, 13.772], [0.782, 5.106, 10.823], [0.334, 10.226, 15.638], [3.613, 6.975, 6.112], [7.319, 7.391, 12.135], [3.127, 0.945, 10.106], [6.135, 9.835, 6.041], [8.993, 5.984, 9.862], [0.512, 7.299, 8.877], [8.396, 8.456, 9.904], [0.296, 9.447, 7.639], [5.799, 5.492, 6.416], [7.092, 8.493, 10.958], [1.253, 9.822, 9.872], [1.066, 0.348, 22.164], [4.901, 9.102, 21.684], [0.709, 2.146, 17.956], [10.198, 0.352, 23.636], [8.035, 10.017, 15.942], [8.903, 2.098, 23.264], [1.065, 7.348, 22.162], [8.903, 9.096, 23.266], [4.211, 5.567, 14.359], [5.723, 1.892, 17.709], [3.836, 7.675, 19.386], [6.131, 1.482, 15.133], [4.946, 7.351, 23.642], [5.478, 6.063, 15.738], [7.758, 0.348, 23.692], [5.086, 5.777, 19.458], [2.178, 2.098, 21.88], [10.165, 5.528, 19.564], [6.17, 7.369, 20.135], [3.092, 4.646, 11.995], [10.199, 7.351, 23.637], [7.758, 3.849, 23.691], [3.65, 9.097, 23.267], [6.315, 7.348, 22.168], [5.79, 3.562, 12.308], [10.151, 5.604, 21.679], [2.245, 0.5, 18.528], [7.426, 2.098, 21.88], [3.579, 2.579, 14.431], [9.17, 3.774, 18.744], [9.837, 3.456, 16.866], [1.066, 3.848, 22.163], [5.269, 9.103, 19.466], [7.757, 7.347, 23.693], [4.946, 0.35, 23.641], [7.427, 5.599, 21.879], [7.333, 6.483, 14.638], [4.96, 2.05, 19.623], [7.429, 9.098, 21.88], [4.947, 3.85, 23.643], [3.65, 5.598, 23.269], [9.0, 5.074, 16.199], [3.116, 2.524, 19.116], [3.651, 2.097, 23.269], [7.175, 0.451, 17.587], [7.291, 9.177, 18.612], [10.151, 9.102, 21.68], [4.9, 5.603, 21.685], [5.472, 8.202, 15.163], [10.198, 3.85, 23.635], [2.505, 3.849, 23.691], [8.751, 6.922, 19.497], [8.768, 0.799, 18.738], [10.062, 2.077, 19.635], [9.507, 5.527, 13.305], [6.315, 0.347, 22.169], [6.24, 0.466, 20.008], [5.827, 5.944, 17.671], [5.818, 3.876, 19.994], [2.506, 0.348, 23.691], [2.256, 7.241, 18.329], [10.151, 2.103, 21.678], [2.179, 9.098, 21.876], [0.89, 7.223, 19.9], [8.902, 5.598, 23.265], [6.314, 3.849, 22.168], [4.899, 2.104, 21.685], [2.22, 3.864, 17.955], [0.824, 0.472, 19.999], [2.505, 7.348, 23.69], [9.092, 8.763, 19.35], [2.178, 5.598, 21.878], [6.168, 3.916, 15.639], [2.002, 9.176, 17.887], [1.73, 6.714, 12.777], [9.393, 8.324, 14.733], [2.306, 4.639, 14.31], [4.566, 2.509, 16.012], [7.391, 5.202, 12.665], [0.829, 3.814, 20.079], [7.194, 8.71, 13.98], [3.811, 10.642, 19.61], [1.844, 1.221, 14.948], [9.486, 6.311, 14.916], [3.763, 4.12, 16.63], [3.173, 1.392, 16.761], [1.502, 8.508, 14.13], [9.738, 8.636, 17.466], [8.312, 2.267, 16.295], [1.169, 3.521, 15.945], [3.184, 5.355, 18.879], [3.167, 9.539, 15.132], [7.627, 1.888, 11.969], [0.937, 2.496, 13.393]]}, "notes_on_the_results": {"known_limit": "Where our DFT code holds a lanthanide's 4f shell in the core, it uses pslibrary's PAW files with an added f projector. That projector was set by agreement with VASP, so a repeat in VASP isn't wholly independent. "}, "run_times": ["melt and quench of 2 cells with the learned potential PET-MAD, 64 runs (166 atoms): 2,088 to 6,981 s each on 4 vCPUs (AMD EPYC, Intel Xeon).", "r²SCAN relaxation in our DFT code, 127 runs (166 atoms): 126 to 1,321 s each on 16 vCPUs (AMD EPYC, Intel Xeon).", "HSE06 single point in our DFT code, 4 runs (166 atoms): 553 to 970 s each on 16 vCPUs (AMD EPYC, Intel Xeon)."]}